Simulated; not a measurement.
{"material": "amorphous Si₆₉B₃₁ oxide", "nominal_atomic_percent": {"B": 10.9, "O": 64.85, "Si": 24.25}, "how_its_cells_were_made": "The learned potential PET-MAD-S 1.6 cooled 6 melts of about 99 atoms (starting temperature 4400 to 4500 K) at 120 K/ps, with its pressure corrected to DFT's, to 45% of their starting temperature, and then to 300 K in a few ps. VASP, in r²SCAN+rVV10 without spin, then relaxed each glass's atoms and volume at 0 K. Springs kept the hot anions from pairing. So fast a quench leaves more disorder than a real glass has, and the composition may really crystallise or unmix.", "cell": "Number 1 of 6. One cell's values scatter about the glass's.", "atoms_in_the_cell": {"B": 10, "O": 63, "Si": 24}, "structure": {"method": "A learned potential's quench, last relaxed in r²SCAN+rVV10 by our DFT code.", "cubic_cell_side_angstrom": 11.245, "positions_angstrom": {"B": [[7.84, 8.28, 7.88], [0.1, 5.17, 7.46], [3.46, 4.68, 4.27], [5.23, 0.31, 6.04], [2.55, 6.19, 5.96], [5.45, 10.88, 2.03], [1.79, 4.7, 9.23], [8.62, 9.0, 0.8], [7.3, 9.4, 9.92], [5.8, 2.15, 4.47]], "O": [[0.68, 2.79, 4.32], [4.75, 5.08, 4.4], [6.55, 0.44, 1.84], [8.77, 11.18, 6.5], [2.02, 2.09, 6.42], [7.73, 9.59, 11.19], [0.73, 5.34, 8.65], [7.87, 5.31, 0.05], [7.53, 7.0, 8.25], [1.14, 8.18, 0.1], [2.97, 5.37, 9.36], [1.63, 7.15, 6.25], [3.6, 8.96, 10.79], [8.8, 1.87, 8.26], [9.0, 6.69, 2.94], [2.06, 1.36, 2.55], [1.62, 3.42, 9.65], [6.18, 10.72, 6.54], [10.63, 1.72, 6.35], [7.84, 8.68, 6.58], [3.54, 5.87, 6.85], [11.24, 6.04, 0.78], [2.47, 5.47, 4.8], [3.14, 3.53, 3.61], [4.19, 2.92, 9.56], [8.34, 9.13, 2.13], [0.34, 4.11, 6.64], [8.03, 4.42, 8.18], [6.59, 5.56, 6.26], [6.12, 3.08, 5.44], [10.55, 6.2, 7.03], [5.94, 9.47, 9.67], [1.42, 9.77, 9.38], [11.19, 8.05, 2.47], [8.15, 9.17, 8.88], [6.47, 6.3, 1.89], [6.75, 2.8, 9.72], [9.8, 4.11, 1.61], [5.51, 5.3, 8.54], [1.67, 10.74, 6.96], [4.1, 0.5, 6.75], [5.37, 4.7, 11.2], [4.29, 7.59, 8.72], [7.67, 2.86, 1.24], [6.89, 7.76, 3.91], [11.18, 8.8, 7.34], [4.18, 0.03, 1.74], [1.89, 10.59, 0.69], [5.91, 2.56, 3.17], [7.64, 10.19, 4.4], [10.69, 11.2, 8.32], [9.21, 3.34, 10.36], [5.78, 7.22, 10.87], [11.2, 5.59, 3.39], [10.57, 7.73, 4.97], [7.32, 5.01, 3.94], [2.7, 1.69, 0.1], [5.25, 2.27, 0.59], [9.71, 8.3, 0.33], [5.4, 0.91, 4.8], [5.7, 9.65, 2.58], [1.13, 3.79, 1.91], [2.53, 1.09, 8.79]], "Si": [[11.1, 7.66, 0.89], [4.06, 6.04, 8.37], [1.75, 2.85, 3.1], [10.47, 7.04, 3.52], [0.05, 7.5, 6.39], [6.37, 2.04, 1.72], [2.6, 0.79, 7.2], [7.14, 9.22, 3.22], [7.43, 6.42, 3.18], [7.62, 10.19, 6.0], [2.74, 0.6, 1.28], [4.88, 8.31, 10.05], [8.64, 3.93, 0.51], [6.18, 4.65, 5.01], [6.37, 5.9, 0.35], [0.59, 2.69, 5.93], [0.61, 10.1, 8.03], [2.75, 2.27, 9.86], [6.94, 5.56, 7.81], [2.03, 9.41, 10.84], [8.21, 3.1, 9.1], [5.42, 3.22, 10.54], [9.72, 0.87, 7.38], [11.17, 4.87, 1.92]]}}, "density": {"method": "The volume that VASP's r²SCAN+rVV10 gave after the learned potential's quench.", "known_error": "It was 4% from the measured density (root mean square) in 45 oxide glasses and dense films.", "g_per_cm3": 2.09}, "thermal_conductivity": {"method": "Calculated by the harmonic theory of Allen and Feldman, in r²SCAN+rVV10 without spin, by our plane-wave PAW DFT code. That relaxed the cell's atoms again at its volume, to 0.003 eV/Å, and found its force constants by perturbation theory, at 500 eV and Γ. They were interpolated to 4×4×4 wavevectors, with the long-ranged forces of the Born charges. A mode's diffusivity sums its couplings to the others by the heat flux, and we gave that sum's delta function a Gaussian's standard deviation of 1.7 meV, which is four spacings of the lower half of the modes. The modes have Bose–Einstein statistics, and the structure is frozen at every temperature. Anharmonicity, the long free paths of sound waves, any electrons' heat and a film's interfaces are left out.", "known_error": "It usually reads low, and it failed its check on films. For about 55 bulk oxide glasses at room temperature, it gave a median 0.8 of the measured value, and 0.65 to 1.1 for eight in ten. About a quarter of those were measured as diffusivities, which we multiplied by our own heat capacities. For 19 oxide and nitride films the median was 0.8 too, but that range was 0.5 to 1.6, and it predicted the changes between one laboratory's films no better than assuming none. In–Zn and In–Ga–Zn oxides read 0.45 to 0.75, and no oxide of Hf or Zr could be checked. Other temperatures are nearly unchecked, and the cold values can be much lower still, as Si₃N₄'s was at 100 K.", "at_300_k_w_per_m_k": 0.807, "along_x_y_and_z_at_300_k_w_per_m_k": [0.726, 0.812, 0.883], "by_temperature_w_per_m_k": {"100 K": 0.401, "150 K": 0.556, "200 K": 0.665, "250 K": 0.746, "300 K": 0.807, "400 K": 0.894, "500 K": 0.951, "600 K": 0.989}}, "dielectric_response": {"method": "Perturbation theory in r²SCAN+rVV10 by our DFT code, on a shifted 2×2×2 mesh, with the ions' part from the harmonic modes at Γ. One soft mode can dominate that part in a cell.", "known_error": "These weren't themselves checked against measurements. In 356 oxide cells both constants were a median 2% above those of a method in VASP, whose static constant erred by about 25% against measured oxides. That one was 1.6 to 1.8 times too high for five of nine films with much La or Zr, and only 0.4 to 0.6 of the four highest measured constants, those of Nb₂O₅, SrTa₂O₆, LaLuO₃ and a bismuth borate.", "electronic_dielectric_constant": 2.11, "static_dielectric_constant": 3.62, "mean_born_charges_e": {"B": 2.22, "O": -1.59, "Si": 3.26}}, "run_times": ["r²SCAN+rVV10 relaxation, perturbation theory with a field and Allen–Feldman sums in our DFT code (97 atoms): 361 s on 16 vCPUs (AMD EPYC)."]}